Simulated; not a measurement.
{"formula": "NaRa4Sb3O12", "space_group": "Im-3m", "property": "refractive index and optical absorption", "method": {"name": "r²SCAN by independent particles, moved to HSE06's gap, without excitons, local fields, phonons or spin–orbit coupling", "program": "dft", "known_error": "In our tests on 54 crystals with direct gaps over 1.2 eV, it missed the refractive index measured below the gap by 3% on average, while Abbe numbers were about a quarter too high, and absorption near the edge was often only half the measured."}, "notes": ["If p, d or f levels of Sb form a band edge, spin–orbit coupling mixes them, which can brighten a weak or forbidden transition, though not one that parity forbids.", "The onsets share the error of HSE06's gap. In our tests on 31 oxides and halides of Zn, Cd, Ga, In, Ge, Sn or Sb, HSE06's gap was nearly always narrower than the measured one, by 0.55 eV on average.", "The remaining notes are on the crystal's structure and ground state.", "Nearly all the compounds of Ra from which the hull is built are copies of like elements' compounds, so a missing competing phase is likelier than usual.", "The gap in r²SCAN is typically 20 to 30% too narrow, by our tests."], "values": {"refractive_index_at_long_wavelengths": 1.98, "electronic_permittivity": 3.91, "refractive_index_at_589_nm": 2.02, "abbe_number": 30, "onset_of_direct_absorption_at_1_per_μm_eV": 3.64, "onset_above_band_gap_eV": 0.33, "onset_of_direct_absorption_at_10_per_μm_eV": 4.72, "direct_absorption_at_589_nm_per_μm": 0, "efficiency_of_an_ideal_solar_cell_0.5_μm_thick_by_direct_absorption_percent": 0.7}, "structure": {"cell": {"a": 8.422}, "sites": [["Na", "2a", 0, 0, 0], ["Ra", "8c", 0.25, 0.25, 0.25], ["Sb", "6b", 0, 0.5, 0.5], ["O", "12d", 0.25, 0, 0.5], ["O", "12e", 0.2752, 0, 0]], "relaxed_in": "r²SCAN", "starting_structure": "a guess, made by putting other elements into another crystal's structure, with its cell estimated from like compounds, by learned potentials and a fit to DFT's volumes"}, "ground_state": {"method": "r²SCAN", "program": "dft", "energy_above_hull_meV_per_atom": 0, "magnetic_order": "none"}, "notes_on_the_results": {"notes": ["Every transition is moved up by 1.02 eV, which makes the least direct gap 3.33 eV, as in HSE06. The band gap in HSE06 is 3.31 eV, and without phonons nothing is absorbed between the two. The calculated cell is nearly 4 copies of a smaller one, whose bands it folds together, so the least direct gap here may be an indirect gap of that smaller cell.", "The transition across r²SCAN's least direct gap, at Γ in this cell's folded zone, is forbidden or nearly so: its Kane energy 2|p|²/m is under 0.01 eV. The first transition at that point whose mean Kane energy is 1 eV or more lies 0.30 eV higher.", "Direct absorption that is under 1 per μm, but can still matter in a thick piece, begins at the least direct gap of 3.33 eV.", "Up to 10 eV, the mean ε₂, smoothed by 0.1 eV, has peaks of 1.4 at 5.6 eV and 6.1 at 9.2 eV."]}, "run_times": {"this_property": ["HSE06 single point (20 atoms, 32 k-points): 22 s on 16 vCPUs (Intel Xeon).", "r²SCAN single point with independent-particle optics, 2 runs (20 atoms, 4×4×4 k-mesh): 28 s (1 k-point for the optics, 50 empty bands) and 4.8 min (83 empty bands, k·p interpolation between the k-points) on 4 vCPUs (Intel Xeon).", "Together these used 27 vCPU-minutes."]}}